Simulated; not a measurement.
{"formula": "Rb2TeO3", "space_group": "C2/m", "property": "dielectric response", "method": {"name": "r²SCAN perturbation theory, at 0 K", "program": "dft", "known_error": "In our tests against measurements, in r²SCAN, electronic permittivities of main-group and closed-shell compounds were typically 4% too high (65 crystals)."}, "notes": ["The indices and the reflectance, at normal incidence, hold well below the gap and above the vibrations, and the polarisability is by Clausius and Mossotti's relation. A single permittivity is a mean over directions, and the single index and the reflectance follow from the mean electronic permittivity. The principal indices are listed lowest first, and the birefringence is their spread.", "Tensors have x along a and y in the plane of a and b, and a Born tensor is that of the atom at its site's listed position, with a row for each direction of the field. An element's sites are numbered in the structure's order.", "The listed frequencies are harmonic, at Γ and transverse, with each degenerate set given once, and a negative one is imaginary. Stability away from Γ wasn't calculated.", "The values leave out spin–orbit coupling.", "The remaining notes are on the crystal's structure and ground state.", "A real form can lie above another if it is made at high pressure or temperature. DFT can also misrank two forms, as r²SCAN puts rutile above anatase, and hcp Co above bcc.", "The gap in r²SCAN is typically 20 to 30% too narrow, by our tests."], "caution": "The crystal's structure or ground state is in some doubt; see the notes after the results.", "structure": {"cell": {"a": 11.636, "b": 6.448, "c": 7.506, "beta": 93.78}, "sites": [["Rb", "2a", 0, 0, 0], ["Rb", "2c", 0, 0, 0.5], ["Rb", "4i", 0.3187, 0, 0.3663], ["Te", "4i", 0.3353, 0, 0.8452], ["O", "4i", 0.1822, 0, 0.7594], ["O", "8j", 0.1095, 0.2775, 0.2812]], "relaxed_in": "r²SCAN", "starting_structure": "a calculated one from the Materials Project"}, "values": {"static_permittivity": null, "electronic_permittivity": 2.67, "ionic_permittivity": null, "refractive_index": 1.63, "principal_refractive_indices": [1.608, 1.644, 1.647], "birefringence": 0.038, "reflectance_below_the_gap": 0.058, "electronic_polarisability_Å3_per_formula_unit": 12.0, "static_permittivity_tensor": null, "electronic_permittivity_tensor": [[2.7, 0, 0.01], [0, 2.71, 0], [0.01, 0, 2.59]], "born_charges_e": [{"site": "Rb1", "mean": 1.24, "tensor": [[1.33, 0, -0.03], [0, 1.23, 0], [0.02, 0, 1.17]]}, {"site": "Rb2", "mean": 1.38, "tensor": [[1.42, 0, 0.01], [0, 1.3, 0], [-0.08, 0, 1.41]]}, {"site": "Rb3", "mean": 1.19, "tensor": [[1.09, 0, 0.04], [0, 1.21, 0], [0.07, 0, 1.27]]}, {"site": "Te", "mean": 1.97, "tensor": [[2.21, 0, -0.08], [0, 2.36, 0], [-0.13, 0, 1.32]]}, {"site": "O1", "mean": -1.49, "tensor": [[-2.22, 0, -0.53], [0, -1.07, 0], [-0.01, 0, -1.19]]}, {"site": "O2", "mean": -1.49, "tensor": [[-1.23, -0.46, 0.29], [-0.4, -1.88, 0.62], [0.05, 0.18, -1.34]]}], "infrared_active_frequencies_cm-1": [-46, 42, 55, 68, 76, 81, 101, 106, 113, 117, 125, 127, 286, 288, 328, 724, 730, 767], "permittivity_that_each_adds": null, "other_optical_frequencies_cm-1": [-56, 54, 63, 65, 68, 74, 104, 107, 110, 291, 291, 359, 725, 731, 776], "highest_polar_longitudinal_frequency_cm-1": 779}, "ground_state": {"method": "r²SCAN", "program": "dft", "energy_above_hull_meV_per_atom": 11, "magnetic_order": "none"}, "notes_on_the_results": {"notes": ["The static permittivity is too unsure to count as a result. A vibration at Γ is imaginary, at 56i cm⁻¹, so in r²SCAN the crystal would distort, unless zero-point motion or heat holds it. The ions' response holds only at a minimum. Moving the atoms along the vibration at 56i cm⁻¹ would lower the space group to P-1. From the electrons and the real vibrations alone, the static permittivity would be 9.07 along b, and from 5.38 to 11.5 in the plane of a and c, with a mean of 8.64. That leaves out a polar vibration that came out imaginary or at zero, so a real crystal's value may be far higher for a field along that vibration's dipole.", "The lowest optical vibration's kinetic energy is 95% O, and the highest one's 93% O.", "By site, the lowest vibration's kinetic energy is 53% O2 and 42% O1.", "The structure's symmetry forbids piezoelectricity.", "The remaining notes are on the crystal's structure and ground state.", "The crystal lies 11 meV per atom above another structure of this formula, one built by analogy with a form of K₂TeO₃, in space group P-3."]}, "run_times": {"this_property": ["r²SCAN DFPT Γ-point phonons, permittivity and Born charges with their ground state (12 atoms, 36 k-points, further k-points of its own for the field's response): 26 s on 16 vCPUs (AMD EPYC)."]}}